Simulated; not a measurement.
{"formula": "SmGa6", "space_group": "P4/nbm", "property": "phonon-limited electrical resistivity", "method": {"name": "An attempt at harmonic phonons and their coupling to the electrons by linear response in r²SCAN, without spin–orbit coupling", "program": "our DFT code", "known_error": "In our tests, several metals that have been made had an imaginary phonon in PBEsol, and of the 48 that didn't, three had one in r²SCAN."}, "notes": ["The remaining notes are on the crystal's structure and ground state.", "Sm is calculated as trivalent, with its 4f electrons held in the core, so their moment and levels are left out. Its PAW file is pslibrary's, regenerated with an added f projector that was set by agreement with VASP."], "structure": {"origin_choice": 2, "cell": {"a": 5.973, "c": 7.562}, "sites": [["Sm", "2c", 0.75, 0.25, 0], ["Ga", "4g", 0.25, 0.25, 0.161], ["Ga", "8m", 0.0528, 0.9472, 0.3473]], "relaxed_in": "r²SCAN", "starting_structure": "a calculated one from the Materials Project"}, "values": {"resistivity_300K_microohm_cm": null}, "ground_state": {"method": "r²SCAN", "program": "our DFT code", "energy_above_hull_meV_per_atom": 0, "magnetic_order_without_4f_moments": "none"}, "notes_on_the_results": {"notes": ["No value is given. In r²SCAN it has an imaginary harmonic phonon, of 3.9i meV at Γ. The crystal may distort, or be held by its atoms' own motion, or the functional may be wrong. A mode this small can also come from too few k-points. Over the two modes of that frequency, Ga has 99% of the atoms' mean square displacement. That displacement is 90% in the plane of a and b and 10% along c. Of the mean square motion between Ga and its nearest neighbours (Ga), 2% is along the bonds and the rest across them."]}, "run_times": {"this_property": ["Our DFT code, r²SCAN single point, 2 runs (14 atoms): 7 s (36 k-points) and 22 s (360 k-points) on 4 vCPUs (AMD EPYC).", "Our DFT code, r²SCAN relaxation (14 atoms, 150 k-points, 2 steps): 9 s on 16 vCPUs (AMD EPYC).", "Our DFT code, r²SCAN DFPT electron–phonon coupling with its ground state, Boltzmann resistivity and Eliashberg equations, stopped early after an imaginary phonon (14 atoms, 108 k-points, 4-point q-mesh): 3.1 min on 60 vCPUs (Intel Xeon).", "Together these used 3.2 vCPU-hours."]}}